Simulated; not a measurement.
{"title": "Ligand exchange on a hydrogen-ended face, on Si(100)-(2×1), with one H on each dimer atom: AsCl₃ binds at Si–H and loses Cl as HCl", "sort": "ligand exchange on a hydrogen-ended face", "process": "Steps of this sort occur in a precursor's half-cycle of atomic layer deposition. These molecules and this surface are one of many combinations that were calculated for comparison, and need not be a working process.", "equation": "Si–H* + AsCl₃ → Si–AsCl₂* + HCl", "notation": "A star marks what is bound to the surface.", "surface": "Si(100)-(2×1), with one H on each dimer atom", "molecules": ["AsCl₃, arsenic trichloride", "HCl, hydrogen chloride"], "series": [{"series": "on several surfaces: AsCl₃ binds at X–H and loses Cl as HCl", "what_changes": "the surface", "here": "Si(100)-(2×1), with one H on each dimer atom"}, {"series": "on Si(100)-(2×1), with one H on each dimer atom: MCl₃ binds at Si–H and loses Cl as HCl", "what_changes": "the central atom M", "here": "As"}, {"series": "on Si(100)-(2×1), with one H on each dimer atom: AsL₃ binds at Si–H and loses L as HL", "what_changes": "the ligand L", "here": "Cl"}], "method": {"slab": "The slab was cut from the bulk crystal, with 7 atomic layers and an H-capped back. The lowest 2 layers and their H are held. The cell has r²SCAN+rVV10's own lattice constants. This is the flat monohydride, whereas a wafer that was last cleaned in HF is rougher and richer in H. For this record DFT relaxed all but the 32 held atoms of the slab's 80 (Si₅₆H₂₄), in a periodic cell of 10.87 by 10.87 Å at 90° (1.18 nm²) that is 27.5 Å high. Any DFT that went into making the slab beforehand, as for its lattice constants, was done in our DFT code, another plane-wave PAW code.", "dft": "Plane-wave PAW DFT in VASP 6.6.1, with a cutoff of 500 eV, a 2×2 mesh of k-points shifted from Γ by 0.5 and 0.5 of a step, Gaussian smearing of 0.01 eV and a dipole correction. Each gas is one molecule in a box, at the same cutoff. The PAW datasets are VASP's As_d, Cl_h, H_GW and Si, whose projectors are applied in real space on slabs. Structures were converged on r²SCAN+rVV10's own forces, to 0.03 eV/Å unless a doubt says otherwise, by our optimiser, in which a learned potential only chooses the next point. Each energy is then a single point from a fresh start, with its total moment held at a whole number. Where a closed shell on a slab had orbitals that polarise easily, or a narrow gap, a start with opposed moments was tried too, and a triplet if that won, if the gap was narrow or, in r²SCAN+rVV10, if one atom had filled and empty levels close together. A molecule with a small gap was tried at other total moments. Other methods began from r²SCAN+rVV10's moments, and on a slab kept an open shell's total. The lowest state is given, and that search can miss a lower one. The values in HSE06-D3(BJ), rev-vdW-DF2 and RPBE are such single points on r²SCAN+rVV10's structures, and not those methods' own minima or saddles. RPBE has no dispersion term, so can put a state that dispersion binds, as it does a large adsorbed molecule, far too high. Short launches in RPBE start each run, seed its spins, and print the charges of r²SCAN+rVV10's orbitals, which they then hold still. Their energies and forces, of which VASP can warn, aren't used.", "search": "Paths were searched with the potential PET-MAD (PET-MAD-S 1.6, learned from r²SCAN without spin), with D3(BJ) added. From 2 choices of reacting atoms it relaxed 224 poses with the bonds half made, tried to climb from 37 of them to saddles, and drove the bonds from 20 other starts, and found 11 paths, repeats included. A second learned potential made 168 further searches for saddles and relaxed 200 poses of the adsorbed gas. The path that is given began as the second potential's proposal. 5 of the lowest paths were then tried in DFT. The record gives one that runs downhill from the gas if there is one, and otherwise the lowest, preferring those without side reactions. Each saddle has a negative curvature in DFT, and was followed down on both sides. A lower path, or another reaction altogether, may exist. Any barrier between the gas and the path's start wasn't searched for in DFT.", "clusters": "A value “on a cluster” is the slab's in HSE06-D3(BJ), plus the named method's less HSE06-D3(BJ)'s on H10AsCl3Si4, which is cut from each structure around the reacting atoms, with H on its 8 cut bonds. A gas is its own cluster. Those runs are PySCF's, all-electron and scalar-relativistic (X2C), with density fitting and no counterpoise correction. The functionals are in x2c-TZVPPall with added diffuse functions, and the VV10 and rVV10 terms are evaluated on densities that were converged without them. CCSD(T) is on restricted Hartree–Fock orbitals in x2c-TZVPPall, with a frozen core, and without the empty natural orbitals that MP2 and HSE06 hardly fill. MP2 adds those orbitals and the step to x2c-QZVPPall with diffuse functions, without extrapolating. Whatever the cluster leaves out, such as most of a molecule's binding by dispersion, stays the hybrid's. As a test of the cut, the change from r²SCAN+rVV10 to HSE06-D3(BJ) in the reaction energy differs by 0.14 eV between cluster and slab, or 79% of that value. In six other cases, ωB97M-V's values on a cluster lay a mean 0.07 eV (6%) from its values on the whole slab in our DFT code, mostly binding more, and 0.19 eV (25%) for one adsorption.", "zero_point_terms": "They are harmonic, from the vibrations of 10 atoms at and around the reacting bonds, with all the others held. Each is for r²SCAN+rVV10's own states, and needn't suit a method whose value is between others. DFT's are from central differences of 0.03 Å, which soften the turning of an X–H, so that a free H₂'s or HF's reads up to about 200i cm⁻¹. "}, "known_errors": ["This sort of step hasn't been checked against measurements. Where 17 of our saddles' energies from the gas were set against experiments, mostly for small molecules on silicon and metals, r²SCAN+rVV10 was off by 0.38 eV on average (70% of their mean size), and too low in 16. On the same structures the error was 0.30 eV (55%) in rev-vdW-DF2, 0.28 eV (51%) in RPBE. These checks, and any counts of repeated searches, are from calculations in our DFT code, another code. On our DFT code's structures for 81 cases, VASP's barriers and energies differed from that code's by a mean 0.016 eV in r²SCAN+rVV10 (1.4% of their mean size), by 0.009 eV or less in HSE06-D3(BJ) and RPBE (under 1%), and by 0.031 eV in rev-vdW-DF2 (3%). In the 38 quickest of 64 cases that were repeated whole, r²SCAN+rVV10's values differed by a median 0.013 eV (1%). But three of those searches ended with another path or site, and had values up to fourfold, or 1.5 eV, apart.", "In 97 random steps of this kind, searched with one potential, a second search with twice the tries found a path more than 0.1 eV lower, or one with no barrier, in 16, where barriers averaged 0.9 eV. Three slower ones hadn't ended, and neither search can find a mechanism that wasn't among its routes.", "In our DFT code, a finer k-mesh moved barriers and reaction energies by under 0.01 eV on average (under 1%), and by 0.17 eV at most.", "Energies are electronic ones, extrapolated to no smearing, with no zero-point, thermal or entropy terms and no spin–orbit coupling. They hold for this slab and coverage, and the slab's size wasn't varied for this case."], "doubts": ["Some of these results are doubtful; see the notes after them."], "reacting_bonds": {"site_and_mechanism": "at a SiH bonded to three Si, with that group's own hydrogen", "bonds_to_form": ["H79–Cl83", "As81–Si55"], "bonds_to_break": ["Si55–H79", "As81–Cl83"]}, "outcome": "One saddle was found on the path.", "values": [{"quantity": "barrier", "definition": "The energy of the saddle less that of the adsorbed complex. The path itself starts 0.03 eV above the latter, and no barrier between those two was calculated.", "eV": null}, {"quantity": "saddle's energy from the gas", "definition": "The energy of the saddle less that of the reactants apart. It's negative where the saddle lies below the gas's level.", "eV": null}, {"quantity": "reverse barrier", "definition": "The energy of the saddle less that of the path's end.", "eV": null}, {"quantity": "largest rise", "definition": "Each method's own largest rise from one state to a later one, between the reactants and the products, among the states that it calculated. In r²SCAN+rVV10 it's from the adsorbed complex to the saddle.", "eV": null}, {"quantity": "adsorption energy", "definition": "The energy of the adsorbed complex less that of the reactants apart. It's negative where the gas binds, before it reacts. Only places near the reacting sites were searched.", "eV": {"r²SCAN+rVV10": -0.37, "CCSD(T) on a cluster": -0.49, "HSE06-D3(BJ)": -0.54, "rev-vdW-DF2": -0.37, "RPBE": 0.23, "ωB97M-V on a cluster": -0.49}, "agreement": "The slab's 3 methods with dispersion agree on the sign, and span 0.17 eV, or 46% of r²SCAN+rVV10's value. RPBE, without dispersion, has the opposite sign to r²SCAN+rVV10.", "zero_point_term_to_add_eV": {"r²SCAN+rVV10": 0.01}}, {"quantity": "reaction energy", "definition": "The energy of the products apart less that of the reactants apart. It's negative where the step releases energy. The surface after was relaxed from this path's end, and may not be in its lowest form.", "eV": {"r²SCAN+rVV10": -0.18, "CCSD(T) on a cluster": -0.43, "HSE06-D3(BJ)": -0.45, "rev-vdW-DF2": -0.19, "RPBE": 0.48, "ωB97M-V on a cluster": -0.36}, "agreement": "The slab's 3 methods with dispersion agree on the sign, and span 0.27 eV, or 150% of r²SCAN+rVV10's value. RPBE, without dispersion, has the opposite sign to r²SCAN+rVV10.", "zero_point_term_to_add_eV": {"r²SCAN+rVV10": -0.03}}, {"quantity": "reaction energy before anything leaves", "definition": "The energy of the path's end less that of the reactants apart.", "eV": {"r²SCAN+rVV10": -0.42, "CCSD(T) on a cluster": -0.63, "HSE06-D3(BJ)": -0.68, "rev-vdW-DF2": -0.42, "RPBE": 0.56, "ωB97M-V on a cluster": -0.58}, "agreement": "The slab's 3 methods with dispersion agree on the sign, and span 0.26 eV, or 62% of r²SCAN+rVV10's value. RPBE, without dispersion, has the opposite sign to r²SCAN+rVV10.", "zero_point_term_to_add_eV": {"r²SCAN+rVV10": 0.0}}, {"quantity": "desorption energy of what leaves", "definition": "The energy of the products apart less that of the path's end. It includes the surface's relaxation afterwards, and no barrier to it was searched for.", "eV": {"r²SCAN+rVV10": 0.24, "CCSD(T) on a cluster": 0.2, "HSE06-D3(BJ)": 0.24, "rev-vdW-DF2": 0.23, "RPBE": -0.09, "ωB97M-V on a cluster": 0.22}, "agreement": "The slab's 3 methods with dispersion agree on the sign, and span 0.01 eV, or 4% of r²SCAN+rVV10's value. RPBE, without dispersion, has the opposite sign to r²SCAN+rVV10.", "zero_point_term_to_add_eV": {"r²SCAN+rVV10": -0.03}}], "notes": ["A separate search over sites and conformers found no product of this equation alone that lies more than 0.05 eV below this path's.", "No rate is given, since the barrier or the vibrations that were calculated don't support one.", "HSE06-D3(BJ)'s exact exchange is on VASP's coarser grid (PRECFOCK = Fast). "], "states": {"about": "All of these are r²SCAN+rVV10's, unless a key names another method. An atom's number is its place in the cell, and a bonded neighbour is any atom within about 1.3 times the sum of the covalent radii, which at a saddle can be a mere contact. Energies count from the surface before the step, with any arriving gas far away. An imaginary wavenumber is from DFT's curvature along a direction that the optimiser's model gave, so its size is roughly a lower limit. Stiff vibrations are the harmonic ones above 1300 cm⁻¹, of the atoms around the reacting bonds alone. A slab's gap and edges are those of the whole thin slab at its k-points, surface states and underside included, so they aren't the material's own. Those points omit Γ, so they can overstate even the slab's gap, and serve only to compare states. Where a molecule has no bound empty level, its LUMO is a state of its box. The dipole is the whole cell's, and is positive where its positive end is on top. Bader's charges are left out where their basins were doubtful, and on a slab with covalent bonds between like atoms, where their signs can mislead. Hirshfeld's are on another scale, and are usually several times smaller. ", "in_order": [{"state": "the surface before the step", "is": "a minimum", "lengths_Å": {"Si55–H79": 1.49}, "stiff_vibrations_per_cm": [2153, 2159], "bonded_neighbours_Å": {"Si55": "H79 1.49, Si47 2.35, Si42 2.36, Si54 2.41", "H79": "Si55 1.49"}, "hirshfeld_charges_e": {"Si55": 0.07, "H79": -0.07}, "gap_eV": {"r²SCAN+rVV10": 1.69, "HSE06-D3(BJ)": 2.12}, "band_edges_from_the_vacuum_eV": {"r²SCAN+rVV10": {"highest_filled": -5.25, "lowest_empty": -3.56}, "HSE06-D3(BJ)": {"highest_filled": -5.5, "lowest_empty": -3.38}}, "dipole_e_Å": 0.04}, {"state": "the arriving gas", "is": "a molecule of AsCl₃", "lengths_Å": {"As81–Cl83": 2.18}, "bonded_neighbours_Å": {"As81": "Cl82 2.18, Cl84 2.18, Cl83 2.18", "Cl83": "As81 2.18"}, "hirshfeld_charges_e": {"As81": 0.37, "Cl83": -0.12}, "homo_lumo_gap_eV": {"r²SCAN+rVV10": 5.13, "HSE06-D3(BJ)": 5.9}}, {"state": "the adsorbed complex", "is": "a minimum off the path, the lowest that was found with the gas whole, which may lie at another site", "energy_eV": -0.37, "lengths_Å": {"As81–Cl83": 2.18, "As81–H79": 2.72, "As81–H76": 2.74}, "stiff_vibrations_per_cm": [2160, 2166], "bonded_neighbours_Å": {"H76": "Si52 1.49", "H79": "Si55 1.49", "As81": "Cl82 2.18, Cl83 2.18, Cl84 2.19", "Cl83": "As81 2.18"}, "hirshfeld_charges_e": {"H76": -0.09, "H79": -0.09, "As81": 0.38, "Cl83": -0.11}, "gap_eV": {"r²SCAN+rVV10": 1.69, "HSE06-D3(BJ)": 2.12}, "dipole_e_Å": -0.27}, {"state": "the path's start", "is": "a minimum", "energy_eV": -0.34, "lengths_Å": {"H79–Cl83": 3.07, "As81–Si55": 3.68, "Si55–H79": 1.49, "As81–Cl83": 2.18}}, {"state": "the saddle", "is": "a saddle", "lengths_Å": {"H79–Cl83": 1.49, "As81–Si55": 2.7, "Si55–H79": 1.89, "As81–Cl83": 2.78}, "angles_deg": {"Si55–H79–Cl83": 165, "As81–Cl83–H79": 56, "H79–Si55–As81": 57, "Cl83–As81–Si55": 75}, "imaginary_wavenumber_per_cm": 665, "stiff_vibrations_per_cm": [2149], "bonded_neighbours_Å": {"Si55": "H79 1.89, Si42 2.35, Si47 2.37, Si54 2.40, As81 2.70", "H79": "Cl83 1.49, Si55 1.89", "As81": "Cl84 2.17, Cl82 2.24, Cl83 2.78, Si55 2.70", "Cl83": "H79 1.49, As81 2.78"}, "hirshfeld_charges_e": {"Si55": -0.03, "H79": 0.0, "As81": 0.36, "Cl83": -0.12}, "gap_eV": {"r²SCAN+rVV10": 1.14, "HSE06-D3(BJ)": 1.55}, "dipole_e_Å": -0.43}, {"state": "the path's end", "is": "a minimum", "energy_eV": -0.42, "lengths_Å": {"H79–Cl83": 1.29, "As81–Si55": 2.45, "Si55–H79": 4.08, "As81–Cl83": 3.37}, "stiff_vibrations_per_cm": [2160, 2834], "bonded_neighbours_Å": {"Si55": "Si47 2.35, Si42 2.36, Si54 2.42, As81 2.45", "H79": "Cl83 1.29", "As81": "Cl84 2.21, Cl82 2.22, Si55 2.45", "Cl83": "H79 1.29"}, "hirshfeld_charges_e": {"Si55": 0.01, "H79": 0.08, "As81": 0.23, "Cl83": -0.05}, "gap_eV": {"r²SCAN+rVV10": 1.66, "HSE06-D3(BJ)": 2.09}, "dipole_e_Å": -0.04}, {"state": "the surface after the step", "is": "a minimum", "lengths_Å": {"As81–Si55": 2.45}, "stiff_vibrations_per_cm": [2150], "bonded_neighbours_Å": {"Si55": "Si47 2.35, Si42 2.35, Si54 2.42, As81 2.45", "As81": "Cl84 2.20, Cl82 2.20, Si55 2.45"}, "hirshfeld_charges_e": {"Si55": 0.01, "As81": 0.23}, "gap_eV": {"r²SCAN+rVV10": 1.66, "HSE06-D3(BJ)": 2.09}, "band_edges_from_the_vacuum_eV": {"r²SCAN+rVV10": {"highest_filled": -5.36, "lowest_empty": -3.7}, "HSE06-D3(BJ)": {"highest_filled": -5.6, "lowest_empty": -3.51}}, "dipole_e_Å": -0.02}, {"state": "the leaving gas", "is": "a molecule of HCl", "lengths_Å": {"H79–Cl83": 1.28}, "stiff_vibrations_per_cm": [2978], "bonded_neighbours_Å": {"H79": "Cl83 1.28", "Cl83": "H79 1.28"}, "hirshfeld_charges_e": {"H79": 0.11, "Cl83": -0.11}, "homo_lumo_gap_eV": {"r²SCAN+rVV10": 7.8, "HSE06-D3(BJ)": 8.31}}]}, "structures": {"about": "Positions in Å of the reacting groups and the atoms that hold them, with the vacuum along +z. The slab is periodic in its plane, so two bonded atoms may be printed a cell apart. The minima and saddles are r²SCAN+rVV10's.", "the path's start": "Si42 6.86 9.43 13.69; Si47 9.59 12.16 13.75; Si54 10.37 8.65 14.94; Si55 8.65 10.34 14.91; H79 8.20 10.65 16.30; As81 9.65 11.99 18.04; Cl82 10.73 13.15 19.54; Cl83 8.36 10.83 19.36; Cl84 8.21 13.52 17.40", "the saddle": "Si42 6.85 9.42 13.70; Si47 9.57 12.13 13.73; Si54 10.37 8.66 14.92; Si55 8.63 10.33 14.94; H79 8.02 10.13 16.72; As81 9.66 11.73 17.01; Cl82 10.43 12.16 19.06; Cl83 7.90 9.92 18.19; Cl84 8.17 13.32 16.93", "the path's end": "Si42 6.85 9.44 13.75; Si47 9.61 12.17 13.71; Si54 10.37 8.66 14.94; Si55 8.67 10.38 14.91; H79 6.90 8.60 18.13; As81 8.22 11.18 17.19; Cl82 6.03 10.77 17.20; Cl83 8.03 8.00 18.29; Cl84 8.11 13.33 16.72"}, "notes_on_the_results": {"doubts": ["Another proposed path, which might be lower, came to nothing in DFT. It reacted in another way first."]}, "run_times": ["search for the step's paths with the learned potential PET-MAD and D3(BJ) (84 atoms): 3,553 s on 16 vCPUs (AMD EPYC).", "first guesses at the step's saddles with the learned potential PET-MAD and D3(BJ) (84 atoms): 351 s on 16 vCPUs (Intel Xeon).", "searches for saddles and their ends with a learned potential, and not DFT, 3 runs (84 atoms): 25 to 249 s each on one shared H100.", "relaxations with a learned potential, and not DFT, 2 runs (82 to 84 atoms): 20 s each on one shared H100.", "checks of the proposed structures with the learned potential PET-MAD and D3(BJ), 2 runs (84 atoms): 17 to 81 s each on 8 vCPUs (AMD EPYC, Intel Xeon).", "search for the lowest product with the learned potential PET-MAD and D3(BJ) (84 atoms): 119 s on 16 vCPUs (Intel Xeon).", "single points of a molecule or a capped cluster in HSE06-D3(BJ), ωB97M-V, r²SCAN+rVV10, in a triple-zeta basis, in PySCF, 7 runs (2 to 18 atoms): 7 to 173 s each on 8 vCPUs (AMD EPYC, Intel Xeon).", "CCSD(T) of a molecule or a capped cluster in a triple-zeta basis, with MP2 in a quadruple-zeta one, in PySCF, 3 runs (2 to 14 atoms): 6 to 60 s each on 8 vCPUs (AMD EPYC, Intel Xeon).", "CCSD(T) of a molecule or a capped cluster in a triple-zeta basis, with MP2 in a quadruple-zeta one, in PySCF, 4 runs (16 to 18 atoms): 418 to 1,109 s each on 16 vCPUs (AMD EPYC, Intel Xeon)."]}